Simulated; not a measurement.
{"property": "XPS core-level shifts at a defect", "host": "Hf₀.₅Zr₀.₅O₂ in hafnia's polar orthorhombic form, with Hf and Zr in alternate (001) planes", "formula": "HfZrO4", "space_group": "Pc", "defect": "an interstitial H next to an interstitial O", "symbol": "H_i–O_i(+1)", "charge": 1, "series": ["Core-level shifts of the host's atoms around an interstitial guest next to an interstitial O in Hf₀.₅Zr₀.₅O₂ in hafnia's polar orthorhombic form, with Hf and Zr in alternate (001) planes"], "method": "Every value is calculated by DFT, and not measured, in the plane-wave PAW program VASP 6.6.1. The cell has 144 sites, on a lattice from r²SCAN in our DFT code, with one mean-value k-point, a cutoff of 410 eV and the PAW files H, Hf_sv_GW, O and Zr_sv. The start is the lowest state of this charge in an earlier search of many sites, shapes and spins, in r²SCAN and HSE06. Its relaxation is in the meta-GGA r²SCAN, as a closed shell. That state's bonds, charges and core levels are used to choose at most three atoms, within 5.5 Å of the defect. On that structure, r²SCAN, the screened hybrid HSE06 and the GGA PBEsol give each one's binding energy as the difference of two total energies (ΔSCF), without and with a whole core hole. Its electron leaves the cell, the valence electrons relax, and the atoms and the other core electrons are held. The hole has no spin, and there is no spin–orbit coupling. Such an energy holds a constant of the PAW file, so only its shift is given, from a reference in the same supercell. Our own code aligns each cell with the perfect one by its far atoms' core levels, and takes out the potential of a charged defect's images, as Kumagai and Oba's point charges (Phys. Rev. B 89, 195205) in the crystal's calculated static permittivity. Bader charges are from critic2, with the smooth valence density summed in the whole density's basins, so they can differ from all-electron ones. The warm-ups start from neutral atoms' density, which in a charged cell draws a harmless warning from VASP's mixer (BRMIX).", "definitions": "A positive shift is to a higher binding energy. It's that between two peaks of one sample, with one Fermi level, in the limit of few defects. A defect that moves the Fermi level also moves all the peaks together, which isn't counted. A charged defect's own potential is counted, with no screening by free carriers or by a nearby defect of the other sign. The initial-state part is from the Kohn–Sham core level in the ground state, and the screening part is the rest, which is negative where the electrons screen the hole better than at the reference. The final state is the one that an SCF with a closed shell reached, and there are no satellites, widths or intensities. Few atoms lie beside a dilute defect, so a shift doesn't show that its peak could be seen. A small v is a vacancy.", "lab_check": "This method missed its lab check, whose mark was a mean miss of 25%. On 36 shifts of a host's atom with one or two known bonds changed, r²SCAN's mean miss was 0.63 eV, or 56% of the measured shifts' mean size (59% in HSE06 and 52% in PBEsol). Of the 34 that were measured at 0.3 eV or more, it gave 33 the right sign and 1 almost no shift, but it gave the smaller shift of Si–H in silicon the wrong sign. All are lines of O, C, Si, Ge or As, so no metal's line was checked, and none was measured at a lone defect in a bulk crystal. They are of the same bond at a surface, at an interface or in a film, where its strain, screening and charge differ. Our shift was too large in 13 of the 14 where our defect was charged (mostly O–H), and too small in 15 of the 22 where it was neutral. On 6 shifts between two forms of a guest, mostly in heavily doped or implanted samples, r²SCAN's mean miss was 2.55 eV (89%), with every sign right. Most of that miss is from two shifts in SiO₂ between forms of opposite charge, which it made about 2.5 times too large.", "known_error": "In our tests in r²SCAN, a cell about twice as large moved 35 shifts at 16 charged defects by a mean 0.02 eV (1.5% of their mean size) and at most 0.08, and 12 shifts at 6 neutral ones by a mean 0.04 eV (6%) and at most 0.15, at a deep defect in silicon. A cutoff of 600 eV with harder PAW files for the light elements moved 20 shifts by a mean 0.01 eV (0.7%). Like atoms' core levels in the perfect cells differ by up to 0.04 eV, and mostly by under 0.01, so a shift of under 0.1 eV means little. Searching 61 defects again, with three times the random moves, found a lower state at 7 of their 183 stable charges (4%).", "notes": ["H has no core level."], "lines": [{"line": "Zr 3d", "atom": "Zr5", "which": "the Zr whose bonds the defect changes most, or one of several such, which is on or near a site of its own, 2.1 Å from the nearest part of the defect", "neighbours_in_r²SCAN": "8 O at 2.10 to 2.34 Å", "Bader_charge_in_r²SCAN_e": 2.66, "against": "the line of Zr in the perfect crystal", "shift_eV": {"r²SCAN": 0.16, "HSE06": 0.17, "PBEsol": 0.14}, "agreement_between_methods": "The three methods agree on the sign. They span 0.03 eV, or 19% of their mean size.", "parts_in_r²SCAN_eV": {"initial_state": 0.17, "screening": -0.01}, "alignment_and_images_included_in_r²SCAN_eV": 0.2, "reference_sites_in_r²SCAN": [{"neighbours": "7 O at 2.04 to 2.26 Å", "Bader_charge_e": 2.67}]}, {"line": "O 1s", "atom": "O3", "which": "an O that is bonded to H, and is on or near a site of its own, 1.0 Å from the nearest part of the defect", "neighbours_in_r²SCAN": "1 H at 0.97 Å, 2 Hf at 2.16 to 2.23 Å, 1 Zr at 2.39 Å and 1 O at 2.43 Å", "Bader_charge_in_r²SCAN_e": -1.33, "against": "the line of O on the same kind of site in the perfect crystal", "shift_eV": {"r²SCAN": 2.54, "HSE06": 2.57, "PBEsol": 2.35}, "shift_from_the_mean_line_of_all_its_sites_eV": {"r²SCAN": 2.32, "HSE06": 2.33, "PBEsol": 2.12}, "agreement_between_methods": "The three methods agree on the sign. They span 0.22 eV, or 9% of their mean size.", "parts_in_r²SCAN_eV": {"initial_state": 1.83, "screening": 0.71}, "alignment_and_images_included_in_r²SCAN_eV": 0.21, "reference_sites_in_r²SCAN": [{"share": 0.25, "neighbours": "2 Hf at 2.12 to 2.24 Å and 2 Zr at 2.15 to 2.26 Å", "Bader_charge_e": -1.34, "shift_from_the_mean_eV": 0.21}, {"share": 0.25, "neighbours": "2 Hf at 2.13 to 2.25 Å and 2 Zr at 2.13 to 2.26 Å", "Bader_charge_e": -1.34, "shift_from_the_mean_eV": 0.23}, {"is_this_atom's": true, "share": 0.25, "neighbours": "2 Hf at 2.04 to 2.13 Å and 1 Zr at 2.17 Å", "Bader_charge_e": -1.32, "shift_from_the_mean_eV": -0.22}, {"share": 0.25, "neighbours": "2 Zr at 2.04 to 2.16 Å and 1 Hf at 2.13 Å", "Bader_charge_e": -1.32, "shift_from_the_mean_eV": -0.22}]}, {"line": "O 1s", "atom": "O4", "which": "of the O at and around the defect, the one with the largest initial-state shift, which is bonded to the defect's own O", "neighbours_in_r²SCAN": "1 O at 1.45 Å, 2 Hf at 2.10 to 2.74 Å and 2 Zr at 2.18 to 2.75 Å", "Bader_charge_in_r²SCAN_e": -0.69, "against": "the line of O on the same kind of site in the perfect crystal", "shift_eV": {"r²SCAN": 2.65, "HSE06": 2.78, "PBEsol": 2.55}, "shift_from_the_mean_line_of_all_its_sites_eV": {"r²SCAN": 2.43, "HSE06": 2.54, "PBEsol": 2.33}, "agreement_between_methods": "The three methods agree on the sign. They span 0.23 eV, or 9% of their mean size.", "parts_in_r²SCAN_eV": {"initial_state": 2.43, "screening": 0.22}, "alignment_and_images_included_in_r²SCAN_eV": 0.2, "reference_sites_in_r²SCAN": [{"share": 0.25, "neighbours": "2 Hf at 2.12 to 2.24 Å and 2 Zr at 2.15 to 2.26 Å", "Bader_charge_e": -1.34, "shift_from_the_mean_eV": 0.21}, {"share": 0.25, "neighbours": "2 Hf at 2.13 to 2.25 Å and 2 Zr at 2.13 to 2.26 Å", "Bader_charge_e": -1.34, "shift_from_the_mean_eV": 0.23}, {"share": 0.25, "neighbours": "2 Hf at 2.04 to 2.13 Å and 1 Zr at 2.17 Å", "Bader_charge_e": -1.32, "shift_from_the_mean_eV": -0.22}, {"is_this_atom's": true, "share": 0.25, "neighbours": "2 Zr at 2.04 to 2.16 Å and 1 Hf at 2.13 Å", "Bader_charge_e": -1.32, "shift_from_the_mean_eV": -0.22}]}], "structure_in_r²SCAN": {"shape": "One H lies between the sites, with 1 O at 0.97 Å. One O lies 0.78 Å from a 3-fold site of O, with 1 O at 1.45 Å, 2 Zr at 2.10 to 2.14 Å and 1 Hf at 2.75 Å. Those two atoms are 3.22 Å apart. Of the host's other atoms, these have drawn together: Hf–O from 3.28 to 2.74 Å. The site of O that holds O and O is of kind 4 of 4, which has 2 Zr at 2.04 to 2.16 Å and 1 Hf at 2.13 Å in the perfect crystal.", "largest_force_eV_per_Å": 0.03, "triplet_above_the_closed_shell_at_this_structure_and_k_point_eV": 3.9, "nearest_and_most_shifted_atoms": {"columns": "atom, x, y and z (Å from the defect's middle), Bader charge (e), and initial-state shift (eV; Hf 4f, O 1s and Zr 3d) from its own site in the perfect crystal, or for one of the defect's own atoms from its reference", "rows": ["H1 1.043 -0.255 1.202 +0.63 –", "O2 -1.043 0.256 -1.201 -0.71 +2.38", "O3 0.322 0.267 0.812 -1.33 +1.83", "O4 -1.103 0.723 -2.578 -0.69 +2.43", "Zr5 -1.945 2.148 -1.165 +2.66 +0.17", "O6 2.127 -1.624 0.034 -1.34 +0.42", "Zr7 0.843 -0.743 -1.295 +2.64 +0.15", "O8 2.775 1.045 0.594 -1.33 +0.19", "O9 2.285 -1.595 2.526 -1.35 +0.15", "O10 1.566 1.087 3.120 -1.32 +0.11", "Hf11 1.115 2.204 1.338 +2.65 +0.28", "O12 -2.430 1.095 0.725 -1.31 +0.15", "O13 -0.339 -2.008 2.542 -1.34 +0.12", "O14 -0.489 -2.025 0.026 -1.34 +0.16", "O15 -0.327 -1.909 -2.594 -1.34 +0.32", "Zr16 0.714 -0.630 3.853 +2.67 +0.14", "Hf17 -1.634 -0.686 1.311 +2.66 +0.35", "O18 -3.153 3.442 0.035 -1.34 +0.32", "O19 2.319 3.442 2.552 -1.33 +0.32"]}, "primitive_cell_Å": ["0.0000 5.0511 0.0000", "-0.0077 0.0000 5.0781", "5.2654 0.0000 -0.0080"], "supercell_matrix": [[-2, 1, -1], [1, -2, -1], [-1, -2, 1]], "nearest_image_Å": 12.5}, "run_times": ["r²SCAN relaxation in VASP, with core levels and a triplet's single point (146 atoms): 919 s on 16 vCPUs (Intel Xeon).", "r²SCAN relaxation of the perfect cell in VASP, with core levels (144 atoms): 748 s on 16 vCPUs (AMD EPYC).", "r²SCAN single point in VASP, and its Bader charges in critic2, 2 runs (144 to 146 atoms): 208 to 243 s each on 16 vCPUs (AMD EPYC, Intel Xeon).", "r²SCAN single points without a core hole and with each, in VASP, from a semilocal warm-up, 3 runs (144 to 146 atoms): 470 to 1,071 s each on 16 vCPUs (AMD EPYC, Intel Xeon).", "HSE06 single point without a core hole, in VASP, from a semilocal warm-up, 2 runs (144 to 146 atoms): 1,276 to 1,405 s each on 16 vCPUs (AMD EPYC).", "HSE06 single point with a core hole, in VASP, from a semilocal warm-up, 8 runs (144 to 146 atoms): 953 to 1,568 s each on 16 vCPUs (AMD EPYC, Intel Xeon).", "PBEsol single points without a core hole and with each, in VASP, from a semilocal warm-up, 3 runs (144 to 146 atoms): 405 to 577 s each on 16 vCPUs (AMD EPYC).", "PBEsol single point without a core hole, in VASP, from a semilocal warm-up (144 atoms): 122 s on 16 vCPUs (AMD EPYC)."]}